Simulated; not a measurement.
{"conductor": "Ru (hcp)", "grain_boundary": "asymmetric 22° boundary (10 -9 -1 7)/(5 -11 6 7)", "guest": "C", "series": ["One C atom in each repeat of the asymmetric 22° boundary (10 -9 -1 7)/(5 -11 6 7) of Ru (hcp)"], "method_of_the_energies": "Plane-wave PAW DFT in our DFT code, at 0 K, without vibrations or spin–orbit coupling. The periodic cell has 272 atoms, and two boundaries about 16 Å apart, which an inversion makes alike. r²SCAN relaxed its atoms (to 0.015 eV/Å, on a coarser mesh, and without the program's test for saddles) and its third vector. The energies are single points on a mesh of 18 k-points in the whole zone, in a single layer along the normal, with a Gaussian smearing of 0.15 eV extrapolated to none, and with the search for lower electronic states on. Those in PBEsol and RPBE are on r²SCAN's structures, scaled evenly to each method's own bulk volume. The plane waves fade out smoothly around 540 eV in r²SCAN, 510 eV in PBEsol and 510 eV in RPBE. The segregation energy is the cost of moving the guest to the boundary from the perfect crystal, so a negative one favours the boundary. In the perfect crystal the guest has the lowest of 3 forms that r²SCAN relaxed, in holes that a learned potential proposed or in an atom's place. That cell is fixed, and has 144 sites and 66 k-points. Any of the host's atoms that are gained or lost count at the bulk's energy. The clean boundary has the same cutoffs and k-points.", "method_of_the_resistance": "Landauer transmission at zero bias between two semi-infinite perfect crystals, from plane-wave PAW DFT in our DFT code, in r²SCAN, PBEsol and LAK (the meta-GGA of Lebeda, Aschebrock and Kümmel), all on one structure. The junction's potential comes from a slab of 400 atoms, with about 15 Å or more of each crystal, k-points that span 38 Å or more, a Gaussian smearing of 0.1 eV and no search for lower electronic states. Each crystal's potential comes from a bulk run of its own. The plane waves fade out smoothly around 540 eV in r²SCAN, 510 eV in PBEsol and 570 eV in LAK. The conductance per area, G, is averaged over the electrons' energies at 300 K, with the atoms at rest, and is summed over 50 inequivalent k-points in r²SCAN, on a fixed mesh of 12×8. With G₁ and G₂ the perfect crystals' ballistic conductances, the specific resistance is 1/G − (1/G₁ + 1/G₂)/2, a formula that takes the arriving electrons' directions to be randomised. 1 fΩ m² is 10⁻¹⁵ Ω m². The junction is one boundary of the periodic cell, cut midway to the next on each side, and not relaxed again. The program's second, refined self-consistent run was left out.", "structure_found_by": "The clean boundary is the lowest that r²SCAN relaxed after a search on learned potentials. The learned potential PET-MAD relaxed one C atom in each of 159 of the boundary's holes, which gave 101 unlike sites that lie within 4 Å of its plane and beside a disturbed atom. This series takes that potential's three lowest, and others spread evenly over its ranks. This one was number 53 from the lowest, and r²SCAN relaxed it, with no annealing. The guests repeat with the cell.", "tests": "For three lone O and C atoms at such boundaries in Ru and Cu, finer meshes at the boundary changed the segregation energy by at most 0.025 eV (2.5%). A finer sum over k-points, with 15 Å of each crystal in place of 11, changed the added resistance by at most 3% of itself. Thicker grains weren't tested with a guest. Without one, grains about 1.7 times as thick changed the resistance by 7% in MoSi2, by 4% in Cu and by under 2% in seven other conductors. On 15 ordered grain boundaries in 11 conductors, 25 Å of each crystal in the slab changed the resistance by at most 0.5%. As a second code, SIESTA with TBtrans repeated 21 of our smaller general boundaries and faults in PBEsol, on the same structures and by the same formula. Of those, 9 had guests, and all were drawn at random. Our DFT code's whole resistance differed from SIESTA's by a median 0.9%, and by at most 19%.", "lab_check": "We found no usable measurement of what a known amount of an impurity adds to a boundary's resistance. On elemental metals' clean boundaries this method missed its lab check, as in earlier studies, since real polycrystals resisted up to several times as much. These energies haven't been compared with measurements.", "geometry": {"chosen": "At random, from the boundaries with unlike planes on the two sides that fit a small periodic cell, are turned by over 15° and lie over 10° from a symmetric one. It stands for a general boundary, but isn't a draw from a real film's.", "lower grain": {"plane": "(10 -9 -1 7)", "along_x": "[-1 -4 5 -3]"}, "upper grain": {"plane": "(5 -11 6 7)", "along_x": "[-4 -1 5 -3]"}, "disorientation_deg": 22, "that_smallest_equivalent_rotation's_axis_from_the_boundary's_normal_deg": 68, "largest_strain_of_either_grain_in_the_plane_percent": 0.0, "r²SCAN_lattice_constants_A": [2.704, 2.704, 4.262]}, "guests_per_nm2": 0.84, "segregation_energy_eV": {"r²SCAN": -0.82, "PBEsol": -0.75, "RPBE": -0.68}, "resistance": {"r²SCAN": {"specific_resistance_fOhm_m2": 0.703, "conductance_per_fOhm_m2": 0.7505, "perfect_crystal's_ballistic_conductance_per_fOhm_m2": {"lower grain": 1.57, "upper grain": 1.61}, "percent_of_channels_reflected": {"lower grain": 52.2, "upper grain": 53.3}, "percent_that_must_reflect_for_want_of_a_channel_at_the_same_wavevector_of_this_cell": {"lower grain": 2.0, "upper grain": 4.0}, "change_in_the_resistance_on_every_other_k_point_percent": -0.1}, "PBEsol": {"specific_resistance_fOhm_m2": 0.709, "conductance_per_fOhm_m2": 0.7452, "perfect_crystal's_ballistic_conductance_per_fOhm_m2": {"lower grain": 1.56, "upper grain": 1.6}, "percent_of_channels_reflected": {"lower grain": 52.3, "upper grain": 53.4}, "percent_that_must_reflect_for_want_of_a_channel_at_the_same_wavevector_of_this_cell": {"lower grain": 2.0, "upper grain": 5.0}, "change_in_the_resistance_on_every_other_k_point_percent": -0.1}, "LAK": {"specific_resistance_fOhm_m2": 0.704, "conductance_per_fOhm_m2": 0.7506, "perfect_crystal's_ballistic_conductance_per_fOhm_m2": {"lower grain": 1.57, "upper grain": 1.61}, "percent_of_channels_reflected": {"lower grain": 52.3, "upper grain": 53.4}, "percent_that_must_reflect_for_want_of_a_channel_at_the_same_wavevector_of_this_cell": {"lower grain": 2.0, "upper grain": 4.0}, "change_in_the_resistance_on_every_other_k_point_percent": 0.0}}, "its_range_across_methods_as_percent_of_their_mean": 0.9, "resistivity_that_one_such_boundary_across_a_line_every_10_nm_would_add_uOhm_cm": {"r²SCAN": 7.03, "PBEsol": 7.09, "LAK": 7.04}, "the_clean_boundary": {"r²SCAN_energy_J_m2": 2.03, "specific_resistance_fOhm_m2": {"r²SCAN": 0.662, "PBEsol": 0.668, "LAK": 0.664}}, "added_resistance": {"fOhm_m2": {"r²SCAN": 0.041, "PBEsol": 0.042, "LAK": 0.04}, "as_percent_of_the_clean": {"r²SCAN": 6.2, "PBEsol": 6.2, "LAK": 6.1}, "agreement": "Every method has the resistance rise.", "fOhm_m2_on_every_other_k_point": {"r²SCAN": 0.043, "PBEsol": 0.043, "LAK": 0.041}}, "the_boundary": {"about": "In r²SCAN, against the perfect crystal with as many atoms. An atom is disturbed if its dozen or so nearest neighbours lie, as a root mean square, over 0.26 Å from their places on either side. Those counts, the distances and the holes are of the host's atoms alone. A guest's neighbours reach to 1.25 times its shortest bond to another element, allowing for the atoms' sizes.", "guests": [{"height_over_the_boundary's_plane_A": -0.4, "neighbours_A": [["Ru", 1.96], ["Ru", 1.98], ["Ru", 1.99], ["Ru", 2.07], ["Ru", 2.19], ["Ru", 2.42]], "Voronoi_volume_A3": 9.3, "Bader_charge_e": -0.81}], "the_guest_in_the_bulk": {"sort": "an added atom", "neighbours_A": [["Ru", 2.0], ["Ru", 2.0], ["Ru", 2.0], ["Ru", 2.0], ["Ru", 2.0], ["Ru", 2.0]], "Voronoi_volume_A3": 8.0, "Bader_charge_e": -0.9}, "farthest_that_a_host_atom_moved_A": 0.35, "with_the_guests": {"repeat's_area_A2": 118.5, "excess_volume_A3_per_A2": 0.32, "disturbed_atoms_per_nm2": 32.9, "thickness_of_their_layer_A": 5.4, "change_in_pairs_within_3.24_A_per_nm2": {"Ru–Ru": -18.6}, "shortest_distances_A": {"Ru–Ru": {"here": 2.34, "in_the_bulk": 2.64}}, "roomiest_hole's_distance_to_its_atoms_A": {"here": 2.14, "in_the_bulk": 1.89}}, "clean": {"repeat's_area_A2": 118.5, "excess_volume_A3_per_A2": 0.27, "disturbed_atoms_per_nm2": 32.1, "thickness_of_their_layer_A": 5.0, "change_in_pairs_within_3.24_A_per_nm2": {"Ru–Ru": -13.5}, "shortest_distances_A": {"Ru–Ru": {"here": 2.38, "in_the_bulk": 2.64}}, "roomiest_hole's_distance_to_its_atoms_A": {"here": 2.12, "in_the_bulk": 1.89}}}, "structure": {"repeat_in_the_plane_A": [[8.3278, 0.0, 0.0], [3.4715, 14.2352, 0.0]], "lower_crystal": {"fills_the_heights_below_A": 0.0, "vectors_A": [[-8.3278, 0.0, 0.0], [-3.4715, -14.2352, 0.0], [-2.1951, 1.5626, 0.2277]], "atoms_A": [["Ru", 7.104, 7.653, -0.095], ["Ru", 6.452, 6.411, 2.144]]}, "atoms_between_A": [["Ru", 4.681, 6.59, 0.101], ["Ru", 4.91, 9.228, 0.158], ["Ru", 2.494, 8.155, 0.329], ["Ru", 2.724, 10.794, 0.393], ["Ru", 8.653, 9.71, 0.557], ["Ru", 8.852, 12.341, 0.589], ["Ru", 6.451, 11.284, 0.795], ["Ru", 6.649, 13.906, 0.83], ["Ru", 0.975, 1.229, 1.023], ["Ru", 4.241, 12.851, 1.05], ["Ru", 6.908, 0.154, 1.224], ["Ru", 7.117, 2.79, 1.25], ["Ru", 4.894, 4.347, 1.457], ["Ru", 4.72, 1.71, 1.463], ["Ru", 2.495, 3.292, 1.674], ["Ru", 2.722, 5.936, 1.741], ["Ru", 8.639, 4.857, 1.916], ["Ru", 8.849, 7.501, 1.965], ["Ru", 6.452, 6.403, 2.103], ["Ru", 6.686, 9.031, 2.16], ["Ru", 4.278, 7.982, 2.386], ["Ru", 4.469, 10.625, 2.458], ["Ru", 10.381, 9.553, 2.652], ["Ru", 10.614, 12.197, 2.69], ["Ru", 8.227, 11.049, 2.811], ["Ru", 8.445, 13.725, 2.855], ["Ru", 6.011, 12.677, 3.089], ["Ru", 2.714, 1.062, 3.097], ["Ru", 8.91, 2.597, 3.276], ["Ru", 0.334, -0.01, 3.348], ["Ru", 6.621, 4.178, 3.429], ["Ru", 6.473, 1.526, 3.528], ["Ru", 4.227, 3.097, 3.697], ["Ru", 4.503, 5.71, 3.76], ["Ru", 2.285, 7.324, 3.969], ["Ru", 2.1, 4.648, 3.977], ["Ru", 8.157, 6.202, 4.155], ["Ru", 6.026, 7.759, 4.336], ["Ru", 6.222, 10.393, 4.362], ["Ru", 8.424, 8.862, 4.385], ["Ru", 3.756, 9.42, 4.673], ["Ru", 4.051, 12.043, 4.762], ["Ru", 7.822, 12.405, 4.951], ["Ru", 9.97, 11.039, 4.979], ["Ru", 4.454, 0.84, 5.075], ["Ru", 10.183, 13.605, 5.107], ["Ru", 5.548, 14.08, 5.392], ["Ru", 8.292, 3.779, 5.415], ["Ru", 2.162, 2.406, 5.436], ["Ru", 5.958, 2.942, 5.608], ["Ru", 4.027, 7.168, 5.894], ["Ru", 3.786, 4.399, 5.952], ["Ru", 6.123, 5.602, 6.069], ["Ru", 8.136, 1.271, 6.186], ["C", 8.106, 5.565, 6.244], ["Ru", 9.703, 6.697, 6.255], ["Ru", 5.678, 9.067, 6.475], ["Ru", 6.012, 11.745, 6.588], ["Ru", 10.158, 9.151, 6.594], ["Ru", 3.596, 10.926, 7.078], ["Ru", 8.013, 13.5, 7.099], ["Ru", 7.802, 8.333, 7.135], ["Ru", 1.541, 4.253, 7.259], ["Ru", 5.11, 1.752, 7.479], ["Ru", 4.197, 13.425, 7.488], ["Ru", 8.3, 10.933, 7.647], ["Ru", 7.217, 3.445, 7.85], ["Ru", 2.667, 0.973, 7.904], ["Ru", 3.338, 5.923, 7.909], ["Ru", 3.882, 8.531, 8.159], ["Ru", 10.189, 12.667, 8.196], ["Ru", 7.879, 5.964, 8.263], ["Ru", 3.488, 3.4, 8.55], ["Ru", 5.864, 10.233, 8.664], ["Ru", 7.362, 0.978, 8.667], ["Ru", 9.831, 7.657, 8.79], ["Ru", 5.518, 5.13, 8.932], ["Ru", 6.462, 12.749, 8.978], ["Ru", 10.446, 10.187, 9.114], ["Ru", 1.047, 2.657, 9.235], ["Ru", 6.094, 7.684, 9.378], ["Ru", 4.983, 0.155, 9.508], ["Ru", 4.082, 11.864, 9.652], ["Ru", 1.683, 5.2, 9.718], ["Ru", 8.072, 9.358, 9.827], ["Ru", 5.677, 2.683, 9.896], ["Ru", 1.262, 0.178, 10.014], ["Ru", 3.7, 6.891, 10.208], ["Ru", 8.676, 11.879, 10.245], ["Ru", 7.632, 4.353, 10.371], ["Ru", 3.249, 1.832, 10.591], ["Ru", 4.324, 9.405, 10.595], ["Ru", 10.644, 13.571, 10.744], ["Ru", 8.278, 6.9, 10.779], ["Ru", 3.907, 4.359, 10.991], ["Ru", 6.29, 11.103, 11.062], ["Ru", 7.843, 1.858, 11.212], ["Ru", 10.251, 8.583, 11.273], ["Ru", 5.877, 6.063, 11.467], ["Ru", 6.934, 13.616, 11.472], ["Ru", 10.879, 11.106, 11.668], ["Ru", 1.49, 3.556, 11.709], ["Ru", 6.517, 8.587, 11.871], ["Ru", 5.44, 1.057, 11.97], ["Ru", 4.521, 12.793, 12.159], ["Ru", 2.146, 6.096, 12.176], ["Ru", 8.478, 10.287, 12.37], ["Ru", 6.097, 3.595, 12.379], ["Ru", 1.7, 1.066, 12.586], ["Ru", 4.119, 7.794, 12.67], ["Ru", 9.134, 12.807, 12.796], ["Ru", 8.065, 5.28, 12.872], ["Ru", 4.757, 10.325, 13.066], ["Ru", 3.683, 2.767, 13.081], ["Ru", 8.713, 7.813, 13.276], ["Ru", 7.631, 0.262, 13.3], ["Ru", 4.34, 5.298, 13.503], ["Ru", 6.728, 12.004, 13.552], ["Ru", 8.286, 2.791, 13.724], ["Ru", 2.353, 9.499, 13.773], ["Ru", 3.91, 0.294, 13.97], ["Ru", 6.31, 6.992, 13.987], ["Ru", 3.0, 12.022, 14.179], ["Ru", 1.931, 4.482, 14.229], ["Ru", 6.956, 9.52, 14.406], ["Ru", 5.881, 1.983, 14.457], ["Ru", 2.577, 7.019, 14.651], ["Ru", 4.973, 13.708, 14.677], ["Ru", 6.531, 4.511, 14.874], ["Ru", 8.925, 11.211, 14.896], ["Ru", 2.156, 2.0, 15.09], ["Ru", 4.549, 8.709, 15.14], ["Ru", 9.573, 13.734, 15.318], ["Ru", 8.498, 6.198, 15.363], ["Ru", 5.201, 11.237, 15.562], ["Ru", 4.128, 3.691, 15.589]], "upper_crystal": {"fills_the_heights_above_A": 15.685, "vectors_A": [[-8.3278, 0.0, 0.0], [-3.4715, -14.2352, 0.0], [-4.3766, -2.5046, 0.2277]], "atoms_A": [["Ru", 10.681, 9.497, 13.768], ["Ru", 9.151, 8.726, 15.78]]}}, "run_times": ["relaxations of the guest in the boundary's holes, on the learned potential PET-MAD (272 atoms): 782 s on 32 vCPUs (Intel Xeon).", "r²SCAN relaxation of the boundary with its guest, in our DFT code (272 atoms): 65 s on one H200.", "r²SCAN single points of the grains' perfect crystals, in our DFT code, 2 runs (2 atoms): 7 to 12 s each on one H200.", "r²SCAN relaxation of the clean boundary, in our DFT code (270 atoms): 11 s on one H200.", "relaxations of the guest in the perfect crystal's holes, on the learned potential PET-MAD (145 atoms): 63 s on 16 vCPUs (Intel Xeon).", "r²SCAN relaxation of the guest in the perfect crystal, in our DFT code, 3 runs (144 to 145 atoms): 190 to 307 s each on 16 vCPUs (AMD EPYC).", "r²SCAN single point of the perfect supercell, in our DFT code (144 atoms): 56 s on 16 vCPUs (AMD EPYC).", "r²SCAN single point of the guest in the perfect crystal, in our DFT code (145 atoms): 96 s on one H200.", "r²SCAN single point of the perfect supercell, in our DFT code (144 atoms): 72 s on one H200.", "PBEsol relaxation of the bulk, in our DFT code (2 atoms): 8 s on 16 vCPUs (AMD EPYC).", "PBEsol single point of the guest in the perfect crystal, in our DFT code (145 atoms): 54 s on one H200.", "PBEsol single point of the perfect supercell, in our DFT code (144 atoms): 40 s on one H200.", "RPBE relaxation of the bulk, in our DFT code (2 atoms): 9 s on 16 vCPUs (AMD EPYC).", "RPBE single point of the guest in the perfect crystal, in our DFT code (145 atoms): 67 s on one H200.", "RPBE single point of the perfect supercell, in our DFT code (144 atoms): 44 s on one H200.", "r²SCAN single point of the bicrystal with its guests, in our DFT code (272 atoms): 173 s on one H200.", "PBEsol single point of the bicrystal with its guests, in our DFT code (272 atoms): 94 s on one H200.", "PBEsol single points of the grains' perfect crystals, in our DFT code (2 atoms): 11 s on one H200.", "RPBE single point of the bicrystal with its guests, in our DFT code (272 atoms): 96 s on one H200.", "RPBE single points of the grains' perfect crystals, in our DFT code (2 atoms): 26 s on one H200.", "r²SCAN single point of the bicrystal, in our DFT code (270 atoms): 165 s on one H200.", "PBEsol single point of the bicrystal, in our DFT code (270 atoms): 92 s on one H200.", "RPBE single point of the bicrystal, in our DFT code (270 atoms): 92 s on one H200.", "r²SCAN transmission in our DFT code, 2 runs (399 to 400 atoms): 454 to 469 s each on one H200.", "PBEsol transmission in our DFT code, 2 runs (399 to 400 atoms): 405 to 409 s each on one H200.", "LAK transmission in our DFT code, 2 runs (399 to 400 atoms): 509 to 567 s each on one H200.", "r²SCAN relaxation of the boundary with its guests taken out again, in our DFT code (270 atoms): 22 s on one H200."]}